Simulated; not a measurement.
{"title": "Infrared bands before and after a step. Later ligand exchange, on hydroxylated monoclinic HfO₂(-111), with 2.3 terminal OH and 2.3 bridging OH per nm²: first HfCl₄ binds at O–H and loses Cl as HCl; and in this step the grafted group loses Cl as HCl to another O–H", "sort": "later ligand exchange", "process": "Steps of this sort occur in a precursor's half-cycle of atomic layer deposition. These molecules and this surface are one of many combinations that were calculated for comparison, and need not be a working process.", "equation": "O–H* + O–HfCl₃* → (O)₂HfCl₂* + HCl", "notation": "A star marks what is bound to the surface. The atoms before a grafted atom count the surface's hydrogens that its ligands have taken, and it may be bonded to more.", "surface": "hydroxylated monoclinic HfO₂(-111), with 2.3 terminal OH and 2.3 bridging OH per nm², carrying the product of O–H* + HfCl₄ → O–HfCl₃* + HCl. Its Hf atom is bonded to two O and one OH of the face's own", "molecules": ["HfCl₄, hafnium tetrachloride", "HCl, hydrogen chloride"], "series": [{"series": "on several surfaces: first HfCl₄ binds at X–H and loses Cl as HCl; and in this step the grafted group loses Cl as HCl to another X–H", "what_changes": "the surface", "here": "hydroxylated monoclinic HfO₂(-111), with 2.3 terminal OH and 2.3 bridging OH per nm²"}, {"series": "on hydroxylated monoclinic HfO₂(-111), with 2.3 terminal OH and 2.3 bridging OH per nm²: first MCl₄ binds at O–H and loses Cl as HCl; and in this step the grafted group loses Cl as HCl to another O–H", "what_changes": "the central atom M", "here": "Hf"}, {"series": "on hydroxylated monoclinic HfO₂(-111), with 2.3 terminal OH and 2.3 bridging OH per nm²: first HfL₄ binds at O–H and loses L as HL; and in this step the grafted group loses L as HL to another O–H", "what_changes": "the ligand L", "here": "Cl"}, {"series": "on hydroxylated monoclinic HfO₂(-111), with 2.3 terminal OH and 2.3 bridging OH per nm²: HfCl₄ loses one Cl after another, the first as it arrives from the gas", "what_changes": "the number of ligands already lost", "here": 1}], "method": {"structures": "The slab was cut from the bulk crystal, with 3 trilayers, of which the lowest is held. Water was split on it, at places that were sought with the learned potential PET-MAD and ranked in r²SCAN+rVV10. Its back has the same ending, which is held too. The cell has r²SCAN+rVV10's own lattice constants. A terminal OH can lean over to bridge two Hf at almost no change of energy, so an adsorbate can move it. On the like face of ZrO₂ every OH is bridging. A learned potential (or in a few steps a rule) proposed the step's product, and r²SCAN+rVV10 in our DFT code relaxed it and the surface before the step. Lower forms may exist. The periodic cell is 11.87 by 12.09 Å at 114°, with about 10 Å of vacuum along z. For this record each method relaxed all but the 45 held atoms again, in that same cell, by our quasi-Newton optimiser on VASP's forces, to 0.015 eV/Å unless a doubt says otherwise.", "dft": "Plane-wave PAW DFT in VASP 6.6.1, with a cutoff of 520 eV, the Γ point alone, Gaussian smearing of 0.01 eV, a dipole correction, and no spin unless a note says so. A value is r²SCAN+rVV10's unless it names another method.", "vibrations": "Each method's force constants are from central differences of its forces, at ±0.03 Å, or ±0.015 Å for an H on C, N, O, F or another H. Only the atoms whose positions are listed move: the added and the reacting groups, some other groups whose bond to H the step stretches, shortens or turns, and some of the atoms that hold them. The others are held in place, and atoms that a translation of the slab relates share their constants.", "bands": "A band gathers nearby modes with one assignment, and gives their summed intensity and their mean wavenumber, weighted by the intensities of r²SCAN+rVV10's modes. Another method's modes, and those with every moving H replaced by D, are matched by overlap, and left out where that is poor. Modes under 300 cm⁻¹ aren't given, nor the slab's own, nor most that are dark because like groups move out of phase. A band's coupling is the kinetic energy that the held neighbours would have as free masses, as a share of its own. It's stated from 4%, where the band is less sure, and the band is left out from 8%, or from 30% for a ligand's own motion. Some that are given still lie among the slab's own phonons, and would mix with them.", "assignments": "Our code makes the assignments, by each bond's share of the potential energy and the bends' kinetic energies. Shares are rough for bends, and for bonds in a ring or a bridge, so a name with a share under half is unsure too. “On” lists a group's bonded neighbours, and a dash says nothing of a bond's order. Symmetric and antisymmetric compare a bridge's bonds to like atoms, and otherwise the like bonds of the atom that is named first. A skeletal bend changes the directions of the named atom's bonds to heavy atoms. Its share is scaled down above 1100 cm⁻¹, where such motion is mostly recoil. A group is called hydrogen-bonded if its H points towards a C, N, O or F within 2.2 Å, and weakly so within 2.6 Å. Those limits are 2.3 and 2.9 Å for a heavier chalcogen or halogen, and 1.8 and 2.05 Å for a hydride. A force constant is the Cartesian one between the bond's two atoms, along the bond, and not a valence one.", "intensities": "An intensity is the usual double-harmonic one, per mole of cells, for only the named directions of the field. The normal one is from the slope of the whole cell's dipole, so it includes the slab's screening, and is that for a field in the vacuum. That slope is found from the forces in fields of ±0.1 V/Å in PBEsol, and otherwise from the displacements. The in-plane one sums both directions, from PBEsol's Born charges by perturbation theory, with no dipole correction. These are rough on so few k-points, and what their sum misses zero by is taken off the slab's own heavy atoms. ", "anharmonicity": "“With anharmonicity” is an estimate for stretches of H, which takes each bond as a Morse oscillator whose exponent is from DFT's forces at ±0.06 Å, with one exponent for all of a carbon's H. It's rough for hydrogen-bonded groups."}, "known_errors": ["Against 27 measured bands of groups on oxides and nitrides, mostly as powders or films, r²SCAN+rVV10's wavenumbers (with anharmonicity for stretches of H, and otherwise harmonic) are a median 1.5% off, or 27 cm⁻¹, with 11 too high. 25 are within 6%, and the worst is 9% off. Of 24 differences of 20 cm⁻¹ or more between like bands, 19 have the right sign, and their median error is 60%. 2 more measured bands couldn't be matched with a calculated one. 1 hadn't finished, and couldn't turn the verdict. That missed our marks, which were a median of 2.5%, nine in ten within 6%, four signs in five, and differences to 50%.", "Intensities weren't checked on surfaces. In 21 measured bands of 8 small gases, r²SCAN+rVV10's are a median 18% off, and lie between 0.7 and 1.6 times the measured ones, which are themselves unsure by 10 to 20%.", "On 10 structures, letting one more shell of atoms move moved the bands above 1200 cm⁻¹ by a median of under 0.1% (at most 0.9%), and moved or split the lower ones by a median 0.7% (at most 7.4%). The former's intensities of over 10 km/mol changed by a median of under 1% (at most 87%).", "On 10 structures, a cutoff of 800 eV with finer grids (or on a metal a finer k-mesh and semicore shells) moved the bands above 1200 cm⁻¹ by a median 0.4% (at most 0.9%), and moved or split the lower ones by a median 0.2% (at most 2.1%). The former's intensities of over 10 km/mol changed by a median 3% (at most 25%).", "Wavenumbers are unscaled, and are for this one structure at rest, with its periodic images moving in phase. Overtones, Fermi resonances, line widths, temperature, other conformers and sites, and coupling to groups that are held are all left out."], "before_the_step": {"moving_atoms": "Hf₅H₂O₄Cl₃", "modes_given": "10 of 42", "bands": [{"assignment": "O–H stretch of OH on two Hf", "at": "O121", "modes": 1, "harmonic_per_cm": {"r²SCAN+rVV10": 3787, "rev-vdW-DF2": 3654, "PBEsol": 3657}, "with_anharmonicity_per_cm": 3598, "harmonic_with_D_per_cm": 2756, "normal_intensity_km_per_mol": {"r²SCAN+rVV10": 1.9, "rev-vdW-DF2": 1.1, "PBEsol": 0.3}, "bond_Å": {"r²SCAN+rVV10": 0.962, "rev-vdW-DF2": 0.973, "PBEsol": 0.974}, "force_constant_eV_per_Å2": 48.8}, {"assignment": "O–H stretch of hydrogen-bonded OH on two Hf", "at": "O117", "modes": 1, "harmonic_per_cm": {"r²SCAN+rVV10": 3056, "rev-vdW-DF2": 2891, "PBEsol": 2561}, "with_anharmonicity_per_cm": 2746, "harmonic_with_D_per_cm": 2229, "bond_Å": {"r²SCAN+rVV10": 1.001, "rev-vdW-DF2": 1.016, "PBEsol": 1.038}, "force_constant_eV_per_Å2": 32.8, "hydrogen_bond": "1.72 Å from H to O"}, {"assignment": "bend of OH on two Hf", "at": "O117", "modes": 1, "harmonic_per_cm": {"r²SCAN+rVV10": 1093, "rev-vdW-DF2": 1081, "PBEsol": 1151}, "harmonic_with_D_per_cm": 791, "normal_intensity_km_per_mol": {"r²SCAN+rVV10": 0.9, "rev-vdW-DF2": 0.7, "PBEsol": 0.4}}, {"assignment": "bend of OH on two Hf", "at": "O117", "modes": 1, "harmonic_per_cm": {"r²SCAN+rVV10": 933, "rev-vdW-DF2": 936, "PBEsol": 1029}, "harmonic_with_D_per_cm": 672}, {"assignment": "bend of OH on two Hf", "at": "O121", "modes": 1, "harmonic_per_cm": {"r²SCAN+rVV10": 780, "rev-vdW-DF2": 763, "PBEsol": 733}}, {"assignment": "antisymmetric Hf–O stretch of O on three Hf", "at": "O116", "share_percent": 40, "mixed_with": "skeletal bend at Hf on Cl and six O (24%)", "modes": 1, "harmonic_per_cm": {"r²SCAN+rVV10": 668, "rev-vdW-DF2": 647, "PBEsol": 654}, "harmonic_with_D_per_cm": 681, "bond_Å": {"r²SCAN+rVV10": 2.02, "rev-vdW-DF2": 2.03, "PBEsol": 2.021}, "force_constant_eV_per_Å2": 9.9}, {"assignment": "Hf–O stretch of OH on two Hf", "at": "O121", "share_percent": 46, "mixed_with": "bend of OH on two Hf (25%)", "coupling_percent": 4, "modes": 1, "harmonic_per_cm": {"r²SCAN+rVV10": 605, "rev-vdW-DF2": 592, "PBEsol": 597}, "normal_intensity_km_per_mol": {"r²SCAN+rVV10": 0.2, "rev-vdW-DF2": 0.2, "PBEsol": 0.4}, "bond_Å": {"r²SCAN+rVV10": 2.047, "rev-vdW-DF2": 2.059, "PBEsol": 2.046}, "force_constant_eV_per_Å2": 11.4}, {"assignment": "symmetric Hf–O stretch of OH on two Hf", "at": "O117", "share_percent": 49, "mixed_with": "bend of OH on two Hf (21%); Hf–O stretch of OH on two Hf (16%)", "coupling_percent": 7, "modes": 2, "harmonic_per_cm": {"r²SCAN+rVV10": 490, "rev-vdW-DF2": 478, "PBEsol": 481}, "range_per_cm": [488, 493], "bond_Å": {"r²SCAN+rVV10": 2.117, "rev-vdW-DF2": 2.121, "PBEsol": 2.105}, "force_constant_eV_per_Å2": 6.4}, {"assignment": "Hf–O stretch of OH on two Hf", "at": "O121", "coupling_percent": 6, "modes": 1, "harmonic_per_cm": {"r²SCAN+rVV10": 438, "rev-vdW-DF2": 421, "PBEsol": 425}, "harmonic_with_D_per_cm": 424, "bond_Å": {"r²SCAN+rVV10": 2.146, "rev-vdW-DF2": 2.159, "PBEsol": 2.143}, "force_constant_eV_per_Å2": 6.4}], "strongest_left_out_for_their_coupling": ["antisymmetric Hf–O stretch of O on four Hf", "antisymmetric Hf–O stretch of OH on two Hf", "Hf–Cl stretch of Cl on Hf", "skeletal bend at Hf on three Cl and three O"], "agreement": "rev-vdW-DF2's wavenumbers lie a mean 2.6% below r²SCAN+rVV10's, and it agrees on the order of 9 of 9 pairs of bands 20 to 200 cm⁻¹ apart. PBEsol's wavenumbers lie a mean 2.0% below r²SCAN+rVV10's, and it agrees on the order of 9 of 9 pairs of bands 20 to 200 cm⁻¹ apart.", "positions_Å": "Hf91 2.11 9.09 13.32; O96 0.75 12.43 14.01; Hf98 2.73 13.02 13.45; Hf102 -0.45 14.30 13.71; Hf107 -0.72 10.76 13.81; O116 1.16 10.12 14.89; O117 -4.52 13.76 14.82; H119 -4.00 14.51 15.23; O121 2.75 12.80 15.58; H124 3.61 12.68 15.98; Hf126 1.08 11.73 16.08; Cl127 -0.01 14.03 16.39; Cl128 2.11 11.05 18.08; Cl129 -1.26 10.89 16.43"}, "after_the_step": {"moving_atoms": "Hf₄HO₄Cl₂", "modes_given": "8 of 33", "bands": [{"assignment": "O–H stretch of hydrogen-bonded OH on two Hf", "at": "O117", "modes": 1, "harmonic_per_cm": {"r²SCAN+rVV10": 3127, "rev-vdW-DF2": 2962, "PBEsol": 2685}, "with_anharmonicity_per_cm": 2831, "harmonic_with_D_per_cm": 2281, "bond_Å": {"r²SCAN+rVV10": 0.997, "rev-vdW-DF2": 1.011, "PBEsol": 1.03}, "force_constant_eV_per_Å2": 34.3, "hydrogen_bond": "1.74 Å from H to O"}, {"assignment": "bend of OH on two Hf", "at": "O117", "modes": 1, "harmonic_per_cm": {"r²SCAN+rVV10": 1074, "rev-vdW-DF2": 1064, "PBEsol": 1127}, "harmonic_with_D_per_cm": 779, "normal_intensity_km_per_mol": {"r²SCAN+rVV10": 1.2, "rev-vdW-DF2": 1.0, "PBEsol": 0.5}}, {"assignment": "bend of OH on two Hf", "at": "O117", "modes": 1, "harmonic_per_cm": {"r²SCAN+rVV10": 908, "rev-vdW-DF2": 914, "PBEsol": 1000}, "harmonic_with_D_per_cm": 657}, {"assignment": "antisymmetric Hf–O stretch of O on two Hf", "at": "O121", "share_percent": 68, "mixed_with": "antisymmetric Hf–O stretch of O on three Hf (19%)", "modes": 1, "harmonic_per_cm": {"r²SCAN+rVV10": 822, "rev-vdW-DF2": 796, "PBEsol": 804}, "harmonic_with_D_per_cm": 822, "bond_Å": {"r²SCAN+rVV10": 1.905, "rev-vdW-DF2": 1.916, "PBEsol": 1.908}, "force_constant_eV_per_Å2": 24.3}, {"assignment": "antisymmetric Hf–O stretch of O on three Hf", "at": "O116", "share_percent": 55, "mixed_with": "antisymmetric Hf–O stretch of O on two Hf (25%)", "coupling_percent": 5, "modes": 1, "harmonic_per_cm": {"r²SCAN+rVV10": 718, "rev-vdW-DF2": 693, "PBEsol": 703}, "harmonic_with_D_per_cm": 718, "bond_Å": {"r²SCAN+rVV10": 1.949, "rev-vdW-DF2": 1.963, "PBEsol": 1.951}, "force_constant_eV_per_Å2": 19.4}, {"assignment": "Hf–O stretch of O on two Hf", "at": "O121", "coupling_percent": 6, "modes": 1, "harmonic_per_cm": {"r²SCAN+rVV10": 441, "rev-vdW-DF2": 427, "PBEsol": 435}, "harmonic_with_D_per_cm": 441, "bond_Å": {"r²SCAN+rVV10": 2.028, "rev-vdW-DF2": 2.036, "PBEsol": 2.025}, "force_constant_eV_per_Å2": 11.0}, {"assignment": "Hf–Cl stretch of Cl on Hf", "at": "Cl128", "modes": 1, "harmonic_per_cm": {"r²SCAN+rVV10": 375, "rev-vdW-DF2": 365, "PBEsol": 370}, "harmonic_with_D_per_cm": 375, "in_plane_intensity_km_per_mol": {"PBEsol": 0.1}, "bond_Å": {"r²SCAN+rVV10": 2.349, "rev-vdW-DF2": 2.357, "PBEsol": 2.343}, "force_constant_eV_per_Å2": 14.2}, {"assignment": "Hf–Cl stretch of Cl on two Hf", "at": "Cl129", "modes": 1, "harmonic_per_cm": {"r²SCAN+rVV10": 350, "rev-vdW-DF2": 343, "PBEsol": 349}, "harmonic_with_D_per_cm": 350, "bond_Å": {"r²SCAN+rVV10": 2.405, "rev-vdW-DF2": 2.407, "PBEsol": 2.394}, "force_constant_eV_per_Å2": 11.5}], "strongest_left_out_for_their_coupling": ["skeletal bend at Hf on two Cl and two O", "antisymmetric Hf–O stretch of OH on two Hf", "symmetric Hf–O stretch of OH on two Hf"], "agreement": "rev-vdW-DF2's wavenumbers lie a mean 2.5% below r²SCAN+rVV10's, and it agrees on the order of 7 of 7 pairs of bands 20 to 200 cm⁻¹ apart. PBEsol's wavenumbers lie a mean 0.8% below r²SCAN+rVV10's, and it agrees on the order of 7 of 7 pairs of bands 20 to 200 cm⁻¹ apart.", "positions_Å": "Hf91 2.14 9.03 13.23; O96 0.66 12.41 13.59; Hf98 2.67 12.98 13.56; Hf107 -0.63 10.82 13.82; O116 1.15 9.99 14.84; O117 7.34 13.75 14.83; H119 7.86 14.50 15.24; O121 2.52 12.55 15.56; Hf126 1.67 11.08 16.34; Cl128 3.02 9.97 17.91; Cl129 -0.61 11.55 16.87"}, "difference_spectrum": {"about": "r²SCAN+rVV10's harmonic spectrum of the moving groups alone, after the step less before, for a field along the normal, with Gaussian lines 20 cm⁻¹ wide at half height. A band that only shifts makes a loss beside a gain, though one of the two can be too low or too weak to be listed. Gases aren't included. Nor are any groups that were held, whose intensities can change by as much or more, as an adsorbate screens or turns them.", "peaks": [{"per_cm": 3787, "loss": 1.9, "mostly": "O–H stretch of OH on two Hf"}, {"per_cm": 3127, "mostly": "O–H stretch of hydrogen-bonded OH on two Hf"}, {"per_cm": 3056, "mostly": "O–H stretch of hydrogen-bonded OH on two Hf"}, {"per_cm": 1073, "gain": 1.2, "mostly": "bend of OH on two Hf"}], "held_groups": "By PBEsol's forces in fields of ±0.1 V/Å, and with each bond as a local mode, the held bonds' stretches' summed normal intensity goes from 54 to 50 km/mol for 3 O–H."}, "run_times": ["r²SCAN+rVV10 relaxation in VASP, after a rough warm-up in PBEsol, 4 runs (127 to 129 atoms): 2,340 to 8,181 s each on 32 vCPUs (AMD EPYC).", "r²SCAN+rVV10 force constants and dipole derivatives by finite differences in VASP, after a rough warm-up in PBEsol, 12 runs (127 to 129 atoms): 2,085 to 9,175 s each on 32 vCPUs (AMD EPYC, Intel Xeon).", "rev-vdW-DF2 relaxation in VASP, after a rough warm-up in PBEsol, 3 runs (127 to 129 atoms): 1,365 to 13,518 s each on 16 vCPUs (AMD EPYC, Intel Xeon).", "rev-vdW-DF2 force constants and dipole derivatives by finite differences in VASP, after a rough warm-up in PBEsol, 11 runs (127 to 129 atoms): 1,737 to 14,931 s each on 16 vCPUs (AMD EPYC, Intel Xeon).", "PBEsol relaxation in VASP, after a rough warm-up in PBEsol, 4 runs (127 to 129 atoms): 702 to 8,924 s each on 16 vCPUs (AMD EPYC, Intel Xeon).", "PBEsol force constants and dipole derivatives by finite differences in VASP, after a rough warm-up in PBEsol, 11 runs (127 to 129 atoms): 995 to 10,322 s each on 16 vCPUs (AMD EPYC, Intel Xeon).", "PBEsol Born charges by perturbation theory in VASP, after a rough warm-up in PBEsol, 2 runs (127 to 129 atoms): 6,090 to 10,837 s each on 16 vCPUs (AMD EPYC, Intel Xeon).", "PBEsol forces in two fields along the normal in VASP, after a rough warm-up in PBEsol, 2 runs (127 to 129 atoms): 833 to 1,066 s each on 16 vCPUs (AMD EPYC)."]}